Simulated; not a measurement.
{"formula": "TlBaVO4", "space_group": "Pnma", "property": "band gap", "method": {"name": "HSE06, without phonons or spin–orbit coupling, but for the values that name the coupling", "program": "dft"}, "notes": ["HSE06's band edges were sought on its k-mesh, at points where the ground state's bands lie at or near their edges, and where its own levels pointed to a narrower gap. So a place that symmetry doesn't fix is usually taken from those bands, and is only rough.", "The change that spin–orbit coupling makes to the gap is from HSE06 made self-consistent with it.", "Coordinates of k are in the reciprocal axes of the conventional cell."], "structure": {"cell": {"a": 7.926, "b": 5.897, "c": 10.452}, "sites": [["Tl", "4c", 0.171, 0.25, 0.0723], ["Ba", "4c", 0.496, 0.25, 0.7961], ["V", "4c", 0.2201, 0.25, 0.4201], ["O", "4c", 0.0049, 0.25, 0.4269], ["O", "4c", 0.2928, 0.25, 0.5751], ["O", "8d", 0.2143, 0.5073, 0.8448]], "relaxed_in": "r²SCAN", "starting_structure": "a measured one from the Crystallography Open Database"}, "values": {"band_gap_eV": 4.69, "gap_type": "indirect", "valence_top_at": "near k = (0, 0.29, 0)", "conduction_bottom_at": "zone-boundary point k = (0.5, 0, 0)", "least_direct_gap_eV": 4.9, "least_direct_gap_at": "near k = (0.33, 0, 0)", "band_gap_with_spin_orbit_eV": 4.54, "least_direct_gap_with_spin_orbit_eV": 4.76}, "ground_state": {"method": "r²SCAN", "program": "dft", "energy_above_hull_meV_per_atom": 0, "band_gap_eV": 3.83, "band_gap_with_spin_orbit_eV": 3.72, "magnetic_order": "none"}, "notes_on_the_results": {"on_the_method": {"known_error": "In our tests on 35 oxides of early transition metals to which it gave over 4 eV, HSE06's gap was always wider than the measured one, mostly an edge of absorption, by 1.0 eV on average."}}, "run_times": {"this_property": ["HSE06 single point with band energies, 2 runs (28 atoms): 21 s (12 k-points, bands at 3 k-points) and 35 s (18 k-points, bands at 9 k-points) on 16 vCPUs (AMD EPYC).", "HSE06+SOC single point with band energies (28 atoms, 12 k-points, bands at 3 k-points): 2.4 min on 32 vCPUs (AMD EPYC).", "Together these used 93 vCPU-minutes."]}}